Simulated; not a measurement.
{"formula": "C14H17ClN2", "space_group": "P-1", "property": "band gap", "method": {"name": "HSE06, without phonons or spin–orbit coupling, but for the values that name the coupling", "program": "dft", "known_error": "In our tests on crystals of molecules or rare-gas atoms, HSE06's gap was 2 to 4.6 eV narrower than our G₀W₀'s and 3.8 narrower than one measured band gap, though 0.3 above one edge of absorption."}, "notes": ["Coordinates of k are in the reciprocal axes of the conventional cell."], "structure": {"cell": {"a": 5.611, "b": 9.736, "c": 11.636, "alpha": 77.73, "beta": 78.07, "gamma": 83.34}, "sites": [["C", "2i", 0.0386, 0.3478, 0.3783], ["C", "2i", 0.0496, 0.1483, 0.1024], ["C", "2i", 0.0522, 0.2156, 0.3479], ["C", "2i", 0.0597, 0.1762, 0.9694], ["C", "2i", 0.0781, 0.2225, 0.7224], ["C", "2i", 0.1419, 0.8699, 0.6041], ["C", "2i", 0.1325, 0.7359, 0.2028], ["C", "2i", 0.1409, 0.7588, 0.0797], ["C", "2i", 0.1669, 0.6054, 0.5467], ["C", "2i", 0.2707, 0.1354, 0.8936], ["C", "2i", 0.2797, 0.1586, 0.7711], ["C", "2i", 0.2689, 0.17, 0.2602], ["C", "2i", 0.3458, 0.8235, 0.5278], ["C", "2i", 0.359, 0.6908, 0.4992], ["H", "2i", 0.0367, 0.4029, 0.1367], ["H", "2i", 0.0782, 0.0351, 0.1363], ["H", "2i", 0.0843, 0.2403, 0.6265], ["H", "2i", 0.1307, 0.8151, 0.852], ["H", "2i", 0.1313, 0.9734, 0.6266], ["H", "2i", 0.1902, 0.4144, 0.3423], ["H", "2i", 0.1774, 0.5019, 0.5251], ["H", "2i", 0.2411, 0.3953, 0.008], ["H", "2i", 0.2908, 0.6847, 0.2389], ["H", "2i", 0.3054, 0.7267, 0.0211], ["H", "2i", 0.2989, 0.0553, 0.2764], ["H", "2i", 0.3475, 0.4076, 0.1283], ["H", "2i", 0.4289, 0.0864, 0.9309], ["H", "2i", 0.4455, 0.1278, 0.7131], ["H", "2i", 0.4336, 0.2136, 0.2692], ["H", "2i", 0.4965, 0.8902, 0.4912], ["H", "2i", 0.5165, 0.6544, 0.439], ["N", "2i", 0.2115, 0.3634, 0.1011], ["N", "2i", 0.2486, 0.2116, 0.1325], ["Cl", "2i", 0.3485, 0.5209, 0.8362]], "relaxed_in": "r²SCAN+rVV10", "starting_structure": "a measured one from the Crystallography Open Database"}, "values": {"band_gap_eV": 4.98, "gap_type": "indirect", "valence_top_at": "zone-boundary point k = (0.5, 0.5, 0)", "conduction_bottom_at": "Γ", "least_direct_gap_eV": 5.13, "least_direct_gap_at": "Γ", "band_gap_with_spin_orbit_eV": 4.98}, "ground_state": {"method": "r²SCAN+rVV10", "program": "dft", "energy_above_hull_meV_per_atom": 177, "band_gap_eV": 4.06, "magnetic_order": "none"}, "notes_on_the_results": {"notes": ["Spin–orbit coupling doesn't change the gap in r²SCAN on this structure, and so is taken not to change HSE06's."]}, "run_times": {"this_property": ["HSE06 single point with band energies (68 atoms, 12 k-points, bands at 5 k-points): 60 s on 32 vCPUs (Intel Xeon).", "r²SCAN single point, 2 runs (68 atoms): 10 s (16 k-points) and 11 s (72 k-points) on 16 vCPUs.", "r²SCAN single point with band energies, 2 runs (68 atoms, 16 k-points): 8 s (bands at 29 k-points) and 48 s (bands at 80 k-points) on 16 vCPUs.", "r²SCAN+SOC single point with band energies (68 atoms, 16 k-points, with a search for the band edges over many further k-points): 17 s on 16 vCPUs (AMD EPYC).", "Together these used 57 vCPU-minutes.", "Of these, the runs added for a study of the band edges with spin–orbit coupling (methods run: r²SCAN, r²SCAN+SOC) used 25 vCPU-minutes.", "A calculation may also rest on runs that weren't added for it."]}}